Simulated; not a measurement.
{"material": "amorphous SiO₂/largely crystalline HfO₂ with an oxide layer of 75% Pr and 25% Ba", "family": "dipole layers between amorphous silica and largely crystalline hafnia", "design": {"dopant": "Ba", "codopant": "Pr", "share": 75}, "added_cations_1e14_per_cm2": {"Ba": 1.81, "Pr": 5.44}, "method": "Learned potentials made this structure. NEP89 quenched the two films, and PET-MAD relaxed them, and then, with every mass set to 25 u, melted the middle of the stack at 5000 K, held it at 3200 K for 4.5 ps, cooled it to 1400 K in 9 ps and then to 100 K, and relaxed it. r²SCAN in our DFT code at 500 eV (PAW, Γ point, dipole correction) then relaxed it for up to 12 steps, towards 0.12 eV/Å. Atoms tagged 0 stayed where the potentials put them, and those tagged 2 moved as one body. The undoped stacks' and crystalline oxides' values were calculated beforehand in our DFT code, with the same PAW files. A threshold shift is the vacuum step of a blank, which is the same stack with a layer of HfO₂, less this stack's. The learned potential is poor for open 4f shells, so it melted La in place of Pr, and only the DFT relaxation tells the two apart. There Pr is trivalent, with its 4f electrons held in the core, so their levels are left out of the gap.", "check_against_measurements": "This method missed its check: for six elements, differences between mean shifts were 0.32 V off, where 0.25 was allowed and predicting no change gives 0.44. That supports a large change's direction, and not its size. The other quantities are unchecked. No measured shift was compared for Ba. No measured shift was compared for Pr.", "limits": "There is no silicon channel, gate metal or fixed charge, and the layer was put at the interface by hand. The potentials have no explicit long-range electrostatics. PET-MAD's energies favour large dipoles more than r²SCAN's do, so it probably exaggerates differences between layers. The slab's free faces can set its gap. The melt's height is fixed by an assumed volume for each oxide, which the added thickness mostly repeats.", "note": "This is one small glass. Its step scatters from glass to glass by 0.6 to 1.2 V, depending on the layer, so only the mean of many is a prediction. A state's shares are as our DFT code divides it among the atoms, and another division would give other shares.", "caution": "Some of these results are doubtful; see the notes after them.", "zero_of_the_shifts": "The blank only adds HfO₂ to HfO₂, which should shift nothing, yet its vacuum step lies 0.26 ± 0.05 V from that of the stack with no layer, for an unknown cause. So the zero of these shifts is unsure by about that much, and those from the blank were mostly more negative than the measured ones.", "threshold_shift_of_all_cells_V": {"mean": -0.905, "standard_error": 0.081, "cells": 128, "mean_from_the_stack_with_no_layer": -0.641}, "r2SCAN": {"vacuum_step_hafnia_less_silica_eV": -0.918, "slab_gap_eV": 4.271, "highest_filled_state_shares": {"Si": 0.04, "O": 0.94, "Hf": 0.0, "Pr": 0.0, "Ba": 0.02}, "lowest_empty_state_shares": {"Si": 0.01, "O": 0.44, "Hf": 0.15, "Pr": 0.38, "Ba": 0.02}, "threshold_shift_V": -0.934, "largest_force_left_eV_per_angstrom": 0.082, "dopants": {"Ba": {"effective_coordination_number": 4.45, "oxygen_bond_angstrom": 2.706, "share_of_its_oxygens_on_Si": 0.73, "share_of_its_oxygens_on_Hf": 0.27}, "Pr": {"effective_coordination_number": 5.94, "oxygen_bond_angstrom": 2.449, "share_of_its_oxygens_on_Si": 0.33, "share_of_its_oxygens_on_Hf": 0.67}}, "Si_O_Si_bridges": 43, "oxygens_on_one_Si": 10, "O_O_bonds": 0}, "structure_from_the_learned_potentials": {"cell_angstrom": [10.5, 10.5, 30.0], "elements": "Si Si Si O O O O O Si O O O O O O O O O Si O Si O O O Si O O O O O Si O Si O O Si Si O Si Si Si O O O Si O O O Si O O Si O Si Si O O O O O O O O Si O O O Si Si O Si Si Hf O O Hf Hf O Hf O O O O O O Hf O Hf O Hf Hf O O Hf Hf O O O O Hf O O Hf O O O O Hf Hf Hf O Hf O O O O O Hf O O O O O Hf O Hf Hf O Hf O O O Hf O Hf O O O O O Hf O O O O O O O Pr Pr O Pr O O Ba O Pr Pr Pr Ba O O O", "tags": "1010001100100101101101001010101101011000111101100110110100011001010110001221222122211212222212121222111211211122111121211121212211112222212111211111111111111111111", "positions_angstrom": [[5.004, 9.522, 10.792], [5.356, 6.507, 6.078], [5.573, 1.533, 9.363], [4.18, 5.397, 5.918], [1.628, 4.806, 5.846], [1.114, 8.47, 8.012], [5.202, 2.323, 10.702], [2.682, 5.211, 15.12], [8.049, 5.33, 6.29], [6.78, 2.412, 8.743], [1.899, 8.897, 15.051], [6.089, 2.103, 6.226], [2.906, 4.525, 8.142], [5.298, 3.945, 12.577], [0.042, 10.028, 6.214], [5.326, 4.687, 15.075], [6.524, 6.168, 11.846], [6.75, 5.894, 5.485], [3.084, 5.561, 9.438], [5.697, 9.499, 12.252], [1.043, 8.726, 6.42], [5.334, 8.113, 10.058], [2.514, 9.02, 5.861], [9.442, 9.755, 8.546], [0.5, 1.936, 9.644], [4.476, 9.098, 7.765], [3.405, 9.8, 10.892], [7.927, 3.803, 6.799], [5.895, 0.051, 9.908], [8.487, 1.21, 6.996], [8.988, 3.671, 10.78], [1.281, 3.304, 9.845], [0.017, 8.71, 9.17], [10.194, 4.235, 11.749], [3.513, 2.834, 6.205], [0.691, 9.261, 14.011], [4.137, 5.759, 14.652], [0.571, 7.324, 5.76], [4.574, 1.642, 6.578], [4.758, 7.742, 8.598], [6.148, 2.759, 11.944], [9.475, 2.241, 10.15], [7.164, 9.816, 14.344], [6.249, 1.542, 13.039], [0.358, 5.767, 6.199], [2.127, 3.684, 12.44], [0.806, 8.948, 10.538], [5.62, 6.753, 7.661], [9.351, 6.058, 8.725], [1.792, 5.6, 10.449], [8.83, 4.865, 9.693], [4.083, 9.208, 6.184], [4.352, 5.285, 10.447], [1.311, 4.218, 11.215], [9.804, 0.37, 7.418], [9.598, 7.408, 9.576], [4.896, 7.964, 5.459], [0.142, 5.61, 7.82], [4.504, 1.344, 8.182], [4.628, 0.126, 14.478], [10.378, 7.892, 13.767], [0.369, 1.413, 8.122], [4.37, 0.25, 5.76], [5.109, 5.465, 11.922], [9.456, 5.36, 5.464], [1.332, 0.905, 10.55], [3.315, 7.041, 8.765], [1.817, 10.031, 11.204], [5.935, 10.477, 13.556], [8.207, 6.273, 7.611], [3.06, 4.377, 6.518], [7.349, 2.369, 7.207], [6.471, 7.959, 19.28], [9.932, 5.325, 24.484], [6.436, 8.132, 24.54], [8.058, 0.149, 20.427], [1.186, 9.283, 24.109], [9.934, 0.075, 24.486], [8.183, 4.032, 24.114], [8.047, 6.39, 18.787], [1.184, 7.813, 22.718], [1.182, 5.289, 22.526], [2.933, 5.325, 24.48], [9.942, 0.924, 20.852], [6.454, 6.503, 20.905], [2.934, 1.449, 23.01], [0.838, 8.917, 19.489], [8.186, 9.282, 24.113], [6.431, 2.882, 24.541], [6.433, 1.446, 23.015], [1.184, 4.033, 24.108], [8.182, 2.562, 22.727], [7.934, 1.0, 18.633], [2.935, 6.699, 23.01], [8.142, 5.152, 20.39], [4.692, 0.038, 22.528], [8.461, 8.895, 19.505], [2.935, 8.135, 24.536], [4.689, 5.289, 22.528], [4.684, 4.033, 24.111], [2.915, 6.403, 20.804], [4.626, 8.962, 18.93], [1.329, 0.138, 20.47], [8.185, 7.812, 22.724], [3.13, 3.976, 20.012], [6.362, 9.376, 20.684], [8.183, 5.286, 22.53], [2.817, 7.885, 19.314], [9.876, 7.616, 18.939], [2.995, 2.567, 18.354], [4.687, 7.813, 22.722], [9.932, 1.447, 23.013], [4.591, 1.266, 18.836], [9.958, 1.698, 16.79], [2.971, 1.298, 20.969], [7.717, 3.697, 17.649], [8.183, 0.037, 22.531], [6.378, 2.308, 18.507], [6.433, 5.323, 24.487], [9.906, 6.427, 20.804], [2.568, 8.327, 17.392], [9.718, 4.052, 19.785], [1.182, 0.038, 22.526], [9.767, 3.441, 17.658], [9.937, 8.134, 24.536], [4.627, 10.494, 20.418], [4.688, 9.283, 24.111], [1.182, 2.562, 22.719], [1.193, 4.94, 20.092], [10.022, 8.333, 17.081], [6.415, 1.378, 20.801], [1.252, 3.689, 18.42], [6.435, 6.696, 23.014], [4.685, 2.564, 22.721], [9.933, 6.698, 23.012], [6.434, 0.073, 24.489], [2.935, 0.076, 24.479], [6.398, 4.038, 19.972], [2.932, 2.885, 24.534], [2.949, 9.296, 20.726], [4.714, 5.154, 20.395], [4.813, 3.536, 17.626], [9.934, 2.884, 24.538], [10.205, 4.716, 16.242], [4.148, 6.149, 13.066], [7.642, 3.278, 11.576], [4.865, 6.417, 18.826], [6.668, 8.367, 17.29], [1.086, 6.752, 15.939], [6.258, 5.518, 17.008], [4.63, 7.001, 15.593], [4.587, 9.082, 16.388], [1.166, 6.395, 18.73], [2.731, 1.94, 16.408], [0.876, 3.046, 14.472], [10.321, 10.42, 14.777], [4.733, 2.443, 15.321], [1.141, 10.349, 16.822], [8.196, 10.369, 16.413], [8.162, 7.83, 12.294], [1.749, 0.985, 18.724], [1.463, 10.006, 12.755], [6.299, 1.34, 16.605]]}, "structure_after_r2SCAN": {"cell_angstrom": [10.5, 10.5, 30.0], "elements": "Si Si Si O O O O O Si O O O O O O O O O Si O Si O O O Si O O O O O Si O Si O O Si Si O Si Si Si O O O Si O O O Si O O Si O Si Si O O O O O O O O Si O O O Si Si O Si Si Hf O O Hf Hf O Hf O O O O O O Hf O Hf O Hf Hf O O Hf Hf O O O O Hf O O Hf O O O O Hf Hf Hf O Hf O O O O O Hf O O O O O Hf O Hf Hf O Hf O O O Hf O Hf O O O O O Hf O O O O O O O Pr Pr O Pr O O Ba O Pr Pr Pr Ba O O O", "tags": "1010001100100101101101001010101101011000111101100110110100011001010110001221222122211212222212121222111211211122111121211121212211112222212111211111111111111111111", "positions_angstrom": [[4.984, 9.548, 10.813], [5.356, 6.507, 6.078], [5.549, 1.581, 9.375], [4.18, 5.397, 5.918], [1.628, 4.806, 5.846], [1.114, 8.47, 8.012], [5.161, 2.452, 10.662], [2.52, 5.775, 14.994], [8.049, 5.33, 6.29], [6.78, 2.412, 8.743], [1.871, 9.414, 15.088], [6.089, 2.103, 6.226], [2.906, 4.525, 8.142], [5.305, 4.09, 12.576], [0.042, 10.028, 6.214], [5.146, 5.077, 15.002], [6.565, 6.293, 11.845], [6.75, 5.894, 5.485], [3.112, 5.564, 9.438], [5.639, 9.602, 12.294], [1.043, 8.726, 6.42], [5.336, 8.156, 10.052], [2.514, 9.02, 5.861], [9.442, 9.755, 8.546], [0.514, 1.961, 9.63], [4.476, 9.098, 7.765], [3.384, 9.774, 10.905], [7.927, 3.803, 6.799], [5.86, 0.116, 9.962], [8.487, 1.21, 6.996], [9.015, 3.69, 10.78], [1.259, 3.348, 9.839], [0.017, 8.71, 9.17], [10.212, 4.273, 11.751], [3.513, 2.834, 6.205], [0.649, 9.662, 14.039], [4.02, 6.182, 14.532], [0.571, 7.324, 5.76], [4.574, 1.642, 6.578], [4.758, 7.742, 8.598], [6.12, 2.9, 11.891], [9.505, 2.231, 10.209], [7.099, 10.052, 14.344], [6.237, 1.69, 12.969], [0.358, 5.767, 6.199], [2.14, 3.695, 12.454], [0.784, 8.987, 10.542], [5.62, 6.753, 7.661], [9.351, 6.058, 8.725], [1.84, 5.61, 10.467], [8.858, 4.839, 9.657], [4.083, 9.208, 6.184], [4.423, 5.339, 10.402], [1.336, 4.235, 11.224], [9.804, 0.37, 7.418], [9.614, 7.403, 9.57], [4.896, 7.964, 5.459], [0.142, 5.61, 7.82], [4.504, 1.344, 8.182], [4.553, 0.43, 14.423], [10.372, 8.239, 13.923], [0.369, 1.413, 8.122], [4.37, 0.25, 5.76], [5.137, 5.613, 11.887], [9.456, 5.36, 5.464], [1.441, 0.936, 10.425], [3.315, 7.041, 8.765], [1.81, 10.08, 11.171], [5.867, 10.677, 13.538], [8.207, 6.273, 7.611], [3.06, 4.377, 6.518], [7.349, 2.369, 7.207], [6.257, 8.517, 19.209], [9.724, 5.894, 24.421], [6.227, 8.701, 24.477], [7.852, 0.706, 20.371], [0.977, 9.852, 24.046], [9.726, 0.644, 24.422], [7.974, 4.601, 24.05], [7.828, 6.941, 18.702], [0.976, 8.382, 22.655], [0.974, 5.857, 22.463], [2.724, 5.894, 24.417], [9.74, 1.488, 20.787], [6.25, 7.065, 20.84], [2.726, 2.018, 22.947], [0.633, 9.482, 19.401], [7.977, 9.851, 24.05], [6.222, 3.451, 24.478], [6.224, 2.015, 22.952], [0.975, 4.602, 24.045], [7.973, 3.13, 22.664], [7.759, 1.542, 18.574], [2.726, 7.268, 22.947], [7.938, 5.721, 20.323], [4.484, 0.607, 22.464], [8.258, 9.452, 19.449], [2.726, 8.704, 24.472], [4.481, 5.858, 22.465], [4.476, 4.602, 24.047], [2.716, 6.947, 20.742], [4.388, 9.505, 18.882], [1.126, 0.706, 20.403], [7.976, 8.381, 22.661], [2.957, 4.544, 19.87], [6.152, 9.94, 20.608], [7.974, 5.854, 22.467], [2.596, 8.434, 19.301], [9.652, 8.162, 18.892], [2.822, 3.09, 18.216], [4.478, 8.382, 22.659], [9.723, 2.015, 22.95], [4.401, 1.827, 18.786], [9.787, 2.152, 16.743], [2.758, 1.868, 20.91], [7.525, 4.199, 17.532], [7.974, 0.605, 22.467], [6.194, 2.816, 18.399], [6.225, 5.892, 24.424], [9.665, 6.996, 20.741], [2.365, 8.735, 17.36], [9.504, 4.613, 19.698], [0.974, 0.607, 22.463], [9.568, 3.912, 17.592], [9.728, 8.703, 24.473], [4.412, 11.053, 20.359], [4.479, 9.852, 24.048], [0.973, 3.131, 22.656], [0.999, 5.445, 19.995], [9.794, 8.899, 17.033], [6.217, 1.937, 20.746], [1.049, 4.168, 18.36], [6.227, 7.265, 22.951], [4.476, 3.132, 22.658], [9.724, 7.266, 22.949], [6.226, 0.642, 24.426], [2.727, 0.644, 24.416], [6.193, 4.615, 19.843], [2.723, 3.454, 24.471], [2.729, 9.86, 20.696], [4.518, 5.707, 20.336], [4.631, 4.023, 17.486], [9.726, 3.453, 24.474], [10.062, 5.168, 16.189], [4.114, 6.383, 12.909], [7.627, 3.372, 11.528], [4.677, 6.952, 18.745], [6.478, 8.962, 17.243], [0.937, 7.205, 15.943], [6.001, 5.961, 16.99], [4.579, 7.452, 15.405], [4.339, 9.49, 16.319], [0.925, 6.91, 18.666], [2.59, 2.388, 16.286], [0.683, 3.374, 14.469], [10.249, 10.858, 14.7], [4.603, 2.82, 15.188], [0.926, 10.778, 16.831], [8.006, 10.77, 16.406], [8.095, 8.039, 12.518], [1.623, 1.492, 18.651], [1.39, 10.214, 12.692], [6.123, 1.793, 16.539]]}, "notes_on_the_results": {"known_limit": "Where our DFT code holds a lanthanide's 4f shell in the core, it uses pslibrary's PAW files with an added f projector. That projector was set by agreement with VASP, so a repeat in VASP isn't wholly independent. "}, "run_times": ["melt and quench of 2 cells with the learned potential PET-MAD, 64 runs (163 atoms): 4,009 to 5,451 s each on 4 vCPUs (AMD EPYC).", "r²SCAN relaxation in our DFT code, 128 runs (163 atoms): 138 to 1,197 s each on 16 vCPUs (AMD EPYC, Intel Xeon).", "HSE06 single point in our DFT code, 4 runs (163 atoms): 580 to 788 s each on 16 vCPUs (AMD EPYC)."]}